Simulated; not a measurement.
{"formula": "La2ZnIrO6", "space_group": "P2_1/c", "property": "dielectric response", "method": {"name": "PBEsol+U (U = 2.5 eV on Ir) perturbation theory, at 0 K, in its magnetic order", "program": "dft", "known_error": "In our tests of PBEsol on magnetic insulators, nearly all with a U, the electronic permittivity was typically 17% above the measured one (17 crystals, whose mean errors ran from 5 to 40%), and the static one typically 15% off, mostly too high, and at worst by about 43% (19, many measured at room temperature), but no tested crystal had a moment on a 4d or 5d metal."}, "notes": ["The indices and the reflectance, at normal incidence, hold well below the gap and above the vibrations, and the polarisability is by Clausius and Mossotti's relation. A single permittivity is a mean over directions, and the single index and the reflectance follow from the mean electronic permittivity. The principal indices are listed lowest first, and the birefringence is their spread.", "Tensors have x along a and y in the plane of a and b, and a Born tensor is that of the atom at its site's listed position, with a row for each direction of the field. An element's sites are numbered in the structure's order.", "The listed frequencies are harmonic, at Γ and transverse, with each degenerate set given once. Stability away from Γ wasn't calculated.", "The values leave out spin–orbit coupling.", "The remaining notes are on the crystal's structure and ground state.", "The magnetic orders were compared without spin–orbit coupling, which is strong on Ir, and can change which is lowest.", "r²SCAN can choose the wrong magnetic order, or give one to a crystal that really has none."], "caution": "Some of these results are doubtful; see the notes after them.", "structure": {"cell": {"a": 5.59, "b": 5.723, "c": 9.631, "beta": 125.12}, "sites": [["La", "4e", 0.2348, 0.0523, 0.7487], ["Zn", "2a", 0, 0, 0], ["Ir", "2d", 0.5, 0, 0.5], ["O", "4e", 0.1552, 0.2052, 0.4516], ["O", "4e", 0.2588, 0.7132, 0.4543], ["O", "4e", 0.3427, 0.0193, 0.2542]], "relaxed_in": "r²SCAN", "starting_structure": "a calculated one from the Materials Project"}, "values": {"static_permittivity": 24.1, "electronic_permittivity": 7.65, "ionic_permittivity": 16.5, "refractive_index": 2.77, "principal_refractive_indices": [2.628, 2.787, 2.876], "birefringence": 0.248, "reflectance_below_the_gap": 0.22, "electronic_polarisability_Å3_per_formula_unit": 20.4, "static_permittivity_tensor": [[22.9, 0, -0.9], [0, 24.5, 0], [-0.9, 0, 25.0]], "electronic_permittivity_tensor": [[6.91, 0, 0.01], [0, 8.27, 0], [0.01, 0, 7.77]], "born_charges_e": [{"site": "La", "mean": 4.37, "tensor": [[4.43, 0.11, 0.23], [0.45, 4.41, 0.22], [-0.13, 0.4, 4.28]]}, {"site": "Zn", "mean": 2.88, "tensor": [[2.77, 0.07, -0.26], [-0.27, 2.94, 0.04], [0.25, 0.01, 2.95]]}, {"site": "Ir", "mean": 3.28, "tensor": [[2.51, 1.28, -0.21], [1.18, 3.27, 0.15], [-0.19, 0.47, 4.06]]}, {"site": "O1", "mean": -2.35, "tensor": [[-2.67, 0.26, -0.16], [0.3, -2.27, 0.08], [-0.28, -0.04, -2.11]]}, {"site": "O2", "mean": -2.57, "tensor": [[-2.17, -0.86, -0.27], [-0.7, -3.23, -0.38], [-0.14, -0.5, -2.32]]}, {"site": "O3", "mean": -2.53, "tensor": [[-2.22, 0.13, 0.43], [0.11, -2.02, 0.04], [0.51, 0.09, -3.35]]}], "infrared_active_frequencies_cm-1": [71, 105, 110, 117, 118, 133, 136, 138, 145, 180, 180, 194, 198, 211, 221, 252, 269, 279, 284, 313, 318, 352, 368, 383, 390, 430, 430, 518, 522, 534, 536, 559, 577], "permittivity_that_each_adds": [0.0, 0.28, 0.65, 0.12, 0.11, 2.31, 0.03, 1.94, 1.21, 1.55, 1.0, 0.69, 0.15, 0.0, 0.57, 0.0, 0.44, 0.25, 0.64, 0.13, 1.2, 0.0, 0.79, 0.01, 0.93, 0.03, 0.08, 0.05, 0.38, 0.3, 0.2, 0.46, 0.02], "other_optical_frequencies_cm-1": [88, 91, 132, 136, 149, 154, 194, 201, 214, 230, 259, 292, 317, 358, 361, 362, 372, 422, 530, 545, 554, 613, 634, 661], "highest_polar_longitudinal_frequency_cm-1": 633}, "ground_state": {"method": "r²SCAN", "program": "dft", "energy_above_hull_meV_per_atom": 12, "magnetic_order": "ferromagnetic", "kind_of_order_is_decided_in_this_method": false}, "notes_on_the_results": {"notes": ["In r²SCAN the gap is under 0.3 eV, so the crystal was relaxed again in PBEsol+U, with a U of 2.5 eV on Ir. These results are for that crystal, and the structure that is given is the one from which it began. The new cell is 1.4% smaller, and its gap on the k-mesh is 0.40 eV.", "The least direct gap is only 0.46 eV in PBEsol+U, whose gaps are usually too narrow, so the electronic permittivity and the figures that follow from it may be too large. In our tests r²SCAN's ε∞ was 7% above measurement in GaAs, but 29% in Cu₂O, whose band edge has d states.", "Of the 16.5 that the ions add to the mean permittivity, 2.31 comes from the vibration at 133 cm⁻¹ (kinetic energy 55% La and 29% Ir), 1.94 from that at 138 cm⁻¹ (48% La, 27% Ir and 16% Zn) and 1.55 from that at 180 cm⁻¹ (56% Zn, 24% Ir and 10% O). The lowest vibration that adds 0.1 or more is at 105 cm⁻¹ (65% La and 23% Zn), and adds 0.28. The polar vibrations' mean frequency, weighted by what each adds and taken over inverse squares, is 173 cm⁻¹.", "The lowest optical vibration's kinetic energy is 71% La and 17% Ir, and the highest one's 100% O.", "With so narrow a gap the electronic permittivity can be far off.", "The structure's symmetry forbids piezoelectricity.", "A separate calculation in HSE06, on the structure that is given, gave a mean electronic permittivity of 5.23. HSE06 was usually the nearer to measurement in our tests on magnets, so this record's electronic permittivity and indices may be too high by more than its known error says. But with so narrow a gap HSE06's can be far off too.", "The remaining notes are on the crystal's structure and ground state.", "The magnetic order is undecided, since the lowest states are too close to rank with confidence.", "The gap depends on the order: in r²SCAN and on the same k-points, another state, with opposed spins and no net moment, has a gap that is 0.16 eV wider.", "Without a U, the gap in r²SCAN of a compound with moments on an open d shell can be several times too narrow."]}, "run_times": {"this_property": ["PBEsol+U single point, 7 runs (20 atoms, spin-polarised): from 12 s to 21 s (both of those: 24 k-points, light settings) on 4 vCPUs (AMD EPYC), summing to 1.9 min.", "PBEsol+U single point, 2 runs (20 atoms, spin-polarised): 21 s (192 k-points) and 24 s (150 k-points) on 16 vCPUs (AMD EPYC).", "PBEsol+U search for the lowest filling of the orbitals, 2 runs (20 atoms, 12 k-points, spin-polarised, light settings): 13 s to 3.7 min each on 4 vCPUs (AMD EPYC).", "PBEsol+U relaxation (20 atoms, 72 k-points, spin-polarised, 7 steps): 36 s on 16 vCPUs (AMD EPYC).", "PBEsol+U single point with band energies, 3 runs (20 atoms, 150 k-points, spin-polarised): from 25 s (bands at 34 k-points) to 34 s (bands at 167 k-points) on 16 vCPUs (AMD EPYC), summing to 87 s.", "PBEsol+U DFPT Γ-point phonons, permittivity and Born charges with their ground state (20 atoms, 150 k-points, 600-point k-mesh for the field's response in a reduced basis, spin-polarised): 40 min on 32 vCPUs (AMD EPYC).", "Together these used 22 vCPU-hours."]}}